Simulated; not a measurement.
{"material": "amorphous SiO₂/largely crystalline HfO₂ with an oxide layer of 75% Al and 25% W", "family": "dipole layers between amorphous silica and largely crystalline hafnia", "design": {"dopant": "W", "codopant": "Al", "share": 75}, "added_cations_1e14_per_cm2": {"Al": 5.44, "W": 1.81}, "method": "Learned potentials made this structure. NEP89 quenched the two films, and PET-MAD relaxed them, and then, with every mass set to 25 u, melted the middle of the stack at 5000 K, held it at 3200 K for 4.5 ps, cooled it to 1400 K in 9 ps and then to 100 K, and relaxed it. r²SCAN at 500 eV (PAW, Γ point, dipole correction) then relaxed it for up to 12 steps, towards 0.12 eV/Å. Atoms tagged 0 stayed where the potentials put them, and those tagged 2 moved as one body. The undoped stacks' and crystalline oxides' values were calculated beforehand in the DFT code, with the same PAW files. A threshold shift is the vacuum step of a blank, which is the same stack with a layer of HfO₂, less this stack's.", "check_against_measurements": "This method missed its check: for six elements, differences between mean shifts were 0.32 V off, where 0.25 was allowed and predicting no change gives 0.44. That supports a large change's direction, and not its size. The other quantities are unchecked. Measured with Al alone, in other stacks: +40 mV for each 10¹⁴/cm² (Suarez-Segovia et al., IEEE Electron Device Letters), and +0.12 V for 0.56 nm of its oxide (Zheng et al., IEEE Transactions on Electron Devices, 2022). No measured shift was compared for W.", "limits": "There is no silicon channel, gate metal or fixed charge, and the layer was put at the interface by hand. The potentials have no explicit long-range electrostatics. PET-MAD's energies favour large dipoles more than r²SCAN's do, so it probably exaggerates differences between layers. The slab's free faces can set its gap. The melt's height is fixed by an assumed volume for each oxide, which the added thickness mostly repeats.", "note": "This is one small glass. Its step scatters from glass to glass by 0.6 to 1.2 V, depending on the layer, so only the mean of many is a prediction. A state's shares are as the DFT code divides it among the atoms, and another division would give other shares.", "zero_of_the_shifts": "The blank only adds HfO₂ to HfO₂, which should shift nothing, yet its vacuum step lies 0.26 ± 0.05 V from that of the stack with no layer, for an unknown cause. So the zero of these shifts is unsure by about that much, and those from the blank were mostly more negative than the measured ones.", "threshold_shift_of_all_cells_V": {"mean": 0.065, "standard_error": 0.077, "cells": 125, "mean_from_the_stack_with_no_layer": 0.329}, "r2SCAN": {"vacuum_step_hafnia_less_silica_eV": -2.57, "slab_gap_eV": 2.742, "highest_filled_state_shares": {"O": 0.96, "Si": 0.03, "Hf": 0.0, "Al": 0.01, "W": 0.0}, "lowest_empty_state_shares": {"O": 0.39, "Si": 0.03, "Hf": 0.03, "Al": 0.0, "W": 0.56}, "threshold_shift_V": 0.986, "largest_force_left_eV_per_angstrom": 0.062, "dopants": {"Al": {"effective_coordination_number": 4.32, "oxygen_bond_angstrom": 1.826, "share_of_its_oxygens_on_Si": 0.24, "share_of_its_oxygens_on_Hf": 0.67}, "W": {"effective_coordination_number": 4.25, "oxygen_bond_angstrom": 1.828, "share_of_its_oxygens_on_Si": 0.3, "share_of_its_oxygens_on_Hf": 0.5}}, "Si_O_Si_bridges": 43, "oxygens_on_one_Si": 10, "O_O_bonds": 0}, "structure_from_the_learned_potentials": {"cell_angstrom": [10.5, 10.5, 29.0], "elements": "O O Si O O O O Si O O O Si O O O Si O Si Si O O O O O O O Si O Si Si O O O Si O O Si O Si O Si O O O O Si O O Si O Si O O O O Si O O Si O O Si Si O O Si Si O Si Si O O O Hf O Hf O Hf Hf Hf Hf Hf O O O O O Hf O O O O O O O Hf O Hf O Hf O Hf O O Hf O Hf O Hf O O O Hf O O O O Hf O O O O O Hf O Hf Hf O O O Hf O Hf O O O O Hf O Hf O O O O O Al Al W O W O Al O O O O O Al O O O O Al O O O Al", "tags": "01110110011110011111010011011001010100000110011000001100011110110000110111122212122222121112121122212221112212111122212212121121121111112222212111111111111111111111111", "positions_angstrom": [[8.967, 6.445, 8.232], [10.435, 0.556, 12.913], [2.744, 3.199, 11.664], [5.011, 6.875, 9.733], [9.405, 0.626, 8.118], [8.497, 6.563, 12.484], [9.228, 4.948, 10.395], [9.169, 3.607, 6.363], [5.308, 5.463, 5.404], [5.338, 5.349, 14.08], [8.468, 9.129, 12.747], [7.557, 7.807, 12.998], [3.362, 6.988, 13.305], [7.286, 8.563, 7.995], [1.901, 3.538, 7.645], [1.284, 1.063, 13.648], [8.86, 0.307, 10.756], [2.044, 4.359, 9.043], [9.808, 10.369, 9.525], [2.802, 9.203, 9.516], [4.008, 9.13, 7.484], [3.624, 4.747, 9.193], [6.119, 5.39, 7.836], [0.86, 5.498, 8.905], [3.256, 0.294, 11.326], [7.89, 1.14, 13.065], [3.455, 10.267, 8.48], [5.814, 2.65, 13.579], [2.068, 9.83, 10.793], [6.698, 5.622, 6.285], [3.082, 10.198, 5.322], [0.799, 0.112, 10.146], [2.336, 0.606, 7.656], [8.934, 0.135, 12.385], [7.866, 4.524, 5.938], [1.997, 2.162, 12.671], [9.377, 0.523, 6.491], [7.292, 7.122, 5.929], [1.704, 3.716, 6.042], [3.676, 7.601, 5.189], [1.979, 0.696, 6.061], [1.74, 8.788, 11.974], [6.113, 7.753, 12.141], [3.804, 6.419, 7.369], [4.608, 0.813, 9.002], [3.747, 5.405, 13.689], [5.832, 0.822, 11.517], [8.884, 2.026, 6.038], [8.414, 7.812, 8.906], [9.402, 3.874, 7.948], [4.685, 5.792, 8.56], [0.396, 0.261, 5.913], [1.73, 3.567, 10.432], [3.268, 4.52, 12.44], [2.661, 4.949, 5.479], [9.754, 5.168, 8.853], [0.123, 4.007, 5.68], [0.594, 7.343, 13.918], [6.264, 1.194, 13.074], [6.662, 5.352, 11.036], [7.597, 7.572, 10.222], [7.172, 8.71, 6.361], [8.198, 5.184, 11.65], [4.079, 2.638, 10.941], [8.358, 9.813, 5.992], [4.127, 9.036, 5.868], [3.829, 6.07, 5.786], [2.122, 2.226, 5.485], [6.24, 6.898, 10.777], [4.51, 1.12, 10.666], [5.762, 9.239, 5.695], [9.677, 8.778, 9.194], [3.962, 2.203, 16.587], [3.876, 8.248, 17.464], [2.37, 4.658, 17.883], [3.86, 9.352, 22.277], [0.359, 5.471, 23.756], [2.108, 1.516, 23.38], [2.552, 0.873, 16.413], [7.356, 4.108, 22.287], [7.507, 8.354, 18.186], [2.109, 6.768, 23.385], [9.099, 5.519, 21.805], [7.361, 7.916, 23.811], [9.096, 0.268, 21.793], [0.358, 7.914, 23.807], [3.694, 9.636, 20.176], [0.358, 4.105, 22.282], [7.464, 9.897, 20.05], [9.519, 10.196, 15.302], [7.376, 4.308, 20.222], [5.611, 8.238, 21.996], [5.754, 4.309, 18.246], [2.107, 5.518, 21.801], [0.51, 6.813, 19.967], [0.445, 8.397, 18.612], [7.356, 2.663, 23.809], [7.358, 9.354, 22.277], [9.105, 2.992, 21.993], [9.135, 5.774, 19.712], [9.108, 8.238, 21.993], [0.357, 9.353, 22.278], [7.353, 0.221, 23.751], [9.795, 1.933, 16.854], [5.448, 0.147, 19.691], [1.836, 1.968, 18.097], [9.104, 1.518, 23.379], [5.607, 2.992, 21.995], [2.076, 0.494, 19.693], [5.61, 5.52, 21.803], [7.276, 6.868, 19.735], [4.03, 6.828, 19.286], [1.735, 5.893, 16.305], [8.726, 4.376, 18.086], [3.86, 0.218, 23.75], [2.11, 2.989, 21.99], [0.359, 2.662, 23.802], [10.421, 2.808, 18.592], [5.606, 0.269, 21.791], [3.859, 7.913, 23.807], [0.253, 4.302, 19.987], [2.109, 8.239, 21.993], [7.16, 9.628, 16.662], [5.61, 6.767, 23.389], [4.273, 10.073, 16.476], [5.632, 5.688, 19.721], [5.606, 1.514, 23.38], [1.981, 7.201, 17.965], [3.839, 4.372, 20.14], [0.35, 0.221, 23.749], [4.086, 3.038, 18.356], [5.962, 1.868, 18.704], [2.281, 5.771, 19.598], [8.526, 1.98, 19.133], [0.406, 9.521, 20.198], [5.542, 8.937, 18.535], [7.355, 5.472, 23.767], [9.107, 6.769, 23.389], [3.855, 2.661, 23.809], [3.858, 4.105, 22.284], [2.105, 0.266, 21.797], [10.328, 5.585, 16.265], [3.858, 5.471, 23.759], [1.954, 9.85, 17.919], [5.651, 0.084, 14.078], [9.088, 0.422, 19.912], [6.288, 6.413, 15.483], [8.698, 0.514, 16.541], [7.083, 7.617, 14.504], [2.047, 8.205, 13.781], [9.322, 7.32, 18.312], [7.226, 3.197, 18.789], [2.796, 5.029, 14.938], [4.846, 7.003, 16.414], [0.218, 1.402, 19.951], [9.26, 9.941, 18.172], [7.195, 1.403, 15.988], [8.59, 5.396, 16.546], [3.786, 1.57, 19.724], [7.38, 4.826, 15.387], [7.404, 6.721, 16.956], [8.061, 4.036, 12.74], [5.878, 0.076, 15.774], [2.432, 7.91, 15.642], [2.114, 10.158, 14.161], [1.333, 1.735, 15.121], [6.739, 4.07, 13.886]]}, "structure_after_r2SCAN": {"cell_angstrom": [10.5, 10.5, 29.0], "elements": "O O Si O O O O Si O O O Si O O O Si O Si Si O O O O O O O Si O Si Si O O O Si O O Si O Si O Si O O O O Si O O Si O Si O O O O Si O O Si O O Si Si O O Si Si O Si Si O O O Hf O Hf O Hf Hf Hf Hf Hf O O O O O Hf O O O O O O O Hf O Hf O Hf O Hf O O Hf O Hf O Hf O O O Hf O O O O Hf O O O O O Hf O Hf Hf O O O Hf O Hf O O O O Hf O Hf O O O O O Al Al W O W O Al O O O O O Al O O O O Al O O O Al", "tags": "01110110011110011111010011011001010100000110011000001100011110110000110111122212122222121112121122212221112212111122212212121121121111112222212111111111111111111111111", "positions_angstrom": [[8.967, 6.445, 8.232], [10.331, 0.551, 12.877], [2.678, 3.199, 11.632], [4.996, 6.902, 9.709], [9.405, 0.626, 8.118], [8.43, 6.532, 12.492], [9.209, 4.944, 10.397], [9.169, 3.607, 6.363], [5.308, 5.463, 5.404], [5.196, 5.368, 14.011], [8.409, 9.105, 12.739], [7.493, 7.784, 12.99], [3.245, 7.038, 13.28], [7.286, 8.563, 7.995], [1.901, 3.538, 7.645], [1.15, 1.108, 13.606], [8.78, 0.29, 10.737], [2.041, 4.362, 9.029], [9.766, 10.376, 9.522], [2.759, 9.216, 9.509], [4.008, 9.13, 7.484], [3.616, 4.756, 9.205], [6.119, 5.39, 7.836], [0.86, 5.498, 8.905], [3.212, 0.333, 11.297], [7.793, 1.111, 13.075], [3.455, 10.267, 8.48], [5.702, 2.641, 13.553], [2.023, 9.884, 10.757], [6.698, 5.622, 6.285], [3.082, 10.198, 5.322], [0.746, 0.161, 10.148], [2.336, 0.606, 7.656], [8.83, 0.119, 12.361], [7.866, 4.524, 5.938], [1.925, 2.168, 12.647], [9.377, 0.523, 6.491], [7.292, 7.122, 5.929], [1.704, 3.716, 6.042], [3.676, 7.601, 5.189], [1.979, 0.696, 6.061], [1.667, 8.866, 11.965], [6.07, 7.744, 12.112], [3.804, 6.419, 7.369], [4.608, 0.813, 9.002], [3.603, 5.44, 13.639], [5.79, 0.829, 11.492], [8.884, 2.026, 6.038], [8.414, 7.812, 8.906], [9.402, 3.874, 7.948], [4.685, 5.792, 8.56], [0.396, 0.261, 5.913], [1.689, 3.526, 10.382], [3.128, 4.558, 12.392], [2.661, 4.949, 5.479], [9.754, 5.168, 8.853], [0.123, 4.007, 5.68], [0.482, 7.363, 13.849], [6.166, 1.187, 13.054], [6.623, 5.349, 10.999], [7.597, 7.56, 10.221], [7.172, 8.71, 6.361], [8.149, 5.163, 11.629], [4.047, 2.663, 10.958], [8.358, 9.813, 5.992], [4.127, 9.036, 5.868], [3.829, 6.07, 5.786], [2.122, 2.226, 5.485], [6.223, 6.902, 10.744], [4.476, 1.149, 10.644], [5.762, 9.239, 5.695], [9.672, 8.78, 9.212], [3.709, 2.207, 16.502], [3.647, 8.243, 17.377], [2.141, 4.659, 17.792], [3.584, 9.357, 22.18], [0.083, 5.476, 23.66], [1.831, 1.521, 23.283], [2.313, 0.867, 16.317], [7.08, 4.113, 22.19], [7.253, 8.366, 18.113], [1.833, 6.773, 23.288], [8.822, 5.524, 21.708], [7.084, 7.921, 23.714], [8.82, 0.273, 21.697], [0.082, 7.919, 23.71], [3.416, 9.638, 20.079], [0.082, 4.11, 22.185], [7.2, 9.919, 19.965], [9.26, 10.226, 15.248], [7.094, 4.297, 20.129], [5.335, 8.243, 21.899], [5.496, 4.318, 18.139], [1.831, 5.522, 21.704], [0.264, 6.815, 19.881], [0.208, 8.394, 18.527], [7.08, 2.668, 23.712], [7.082, 9.359, 22.18], [8.829, 2.997, 21.896], [8.883, 5.792, 19.625], [8.831, 8.243, 21.896], [0.081, 9.358, 22.181], [7.076, 0.226, 23.654], [9.555, 1.969, 16.764], [5.166, 0.15, 19.594], [1.57, 1.985, 18.023], [8.828, 1.522, 23.282], [5.33, 2.996, 21.898], [1.799, 0.505, 19.588], [5.333, 5.525, 21.706], [7.022, 6.869, 19.676], [3.782, 6.83, 19.215], [1.52, 5.907, 16.217], [8.485, 4.398, 18.019], [3.584, 0.223, 23.653], [1.834, 2.994, 21.893], [0.082, 2.666, 23.705], [10.172, 2.817, 18.508], [5.329, 0.274, 21.694], [3.582, 7.918, 23.71], [-0.004, 4.305, 19.91], [1.832, 8.244, 21.896], [6.923, 9.641, 16.602], [5.334, 6.772, 23.293], [4.063, 10.091, 16.438], [5.387, 5.691, 19.619], [5.33, 1.519, 23.283], [1.745, 7.192, 17.884], [3.579, 4.374, 20.052], [0.074, 0.226, 23.653], [3.822, 3.049, 18.255], [5.698, 1.884, 18.643], [2.033, 5.77, 19.505], [8.258, 1.992, 19.021], [0.161, 9.51, 20.11], [5.3, 8.921, 18.476], [7.079, 5.476, 23.67], [8.831, 6.774, 23.292], [3.579, 2.666, 23.712], [3.582, 4.11, 22.187], [1.829, 0.271, 21.7], [10.114, 5.607, 16.225], [3.582, 5.476, 23.662], [1.684, 9.861, 17.819], [5.506, 0.075, 14.027], [8.808, 0.447, 19.82], [6.1, 6.414, 15.418], [8.457, 0.548, 16.497], [6.988, 7.596, 14.488], [1.924, 8.25, 13.735], [9.066, 7.35, 18.258], [6.958, 3.204, 18.685], [2.654, 5.073, 14.89], [4.646, 7.007, 16.345], [-0.066, 1.4, 19.862], [9.013, 9.97, 18.106], [6.943, 1.433, 15.968], [8.376, 5.416, 16.486], [3.519, 1.564, 19.616], [7.196, 4.823, 15.333], [7.162, 6.704, 16.925], [7.962, 4.014, 12.717], [5.655, 0.096, 15.728], [2.249, 7.939, 15.608], [1.981, 10.217, 14.197], [1.098, 1.794, 15.067], [6.606, 4.078, 13.821]]}, "run_times": ["melt and quench of 2 cells with the learned potential PET-MAD, 64 runs (167 atoms): 2,477 to 5,431 s each on 4 vCPUs (AMD EPYC, Intel Xeon).", "r²SCAN relaxation, 128 runs (167 atoms): 90 to 1,024 s each on 16 vCPUs (AMD EPYC, Intel Xeon).", "HSE06 single point, 4 runs (167 atoms): 403 to 511 s each on 16 vCPUs (AMD EPYC)."]}